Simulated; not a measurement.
{"formula": "Ce2Sc2Si2C", "space_group": "I4/mmm", "property": "relaxed structure and formation energy", "method": {"name": "r²SCAN", "program": "dft", "known_error": "On alloys and other crystals with few anions or none in our tests, it missed measured formation enthalpies by 0.05 eV per atom and volumes by 1.5% on average. Its competing phases and elements may have used any of our builds. Put on one zero, their energies agreed within 0.13 meV per atom in nine of ten, but about one magnetic run in fifty ended in another state."}, "notes": ["A learned potential took the relaxation's first steps, and DFT finished it. No distortion of lower symmetry was looked for, except any that an order of spins or orbitals brings, so the crystal may be unstable against one.", "The hull is built from a list of measured and predicted phases of these elements, in the same method. Most of those were relaxed by a learned potential and then loosely by DFT, which in a few left the potential's cell as it was.", "In our tests the cohesive energies of 22 transition metals missed by 0.4 eV per atom on average, and a compound carries its elements' errors in proportion.", "The states at the Fermi level are averaged over about 0.1 eV.", "Our list of phases has no other structure of this formula, so none was compared.", "r²SCAN leaves the 4f electron of trivalent Ce at the Fermi level, which can make an insulator a metal. A partly filled 4f shell has several states in r²SCAN, and a calculation can end in one that is up to 0.1 eV per atom above the lowest.", "r²SCAN can give a metal moments that are too large, or that the real one lacks, and can choose the wrong order.", "The moment on Ce is the spin alone, without the orbital moment, which opposes the spin and is usually larger."], "caution": "Some of these results are doubtful; see the notes after them.", "values": {"formation_energy_eV_per_atom": -0.809, "energy_above_hull_meV_per_atom": 0, "cohesive_energy_eV_per_atom": 5.52, "band_gap_eV": 0.0, "states_at_fermi_level_per_eV_per_atom": 0.36, "unenhanced_sommerfeld_coefficient_mJ_per_K2_per_mol_of_atoms": 0.85, "density_g_per_cm3": 4.69, "volume_Å3_per_atom": 22.15, "magnetic_order": "ferromagnetic", "kind_of_order_is_decided_in_this_method": false, "net_moment_μB_per_formula_unit": 2.02, "dimensions_of_bonding": 3, "is_polar": false, "nearest_neighbours_Å": {"Sc–C": 2.23, "Ce–C": 2.59, "Sc–Si": 2.97}, "neighbours": {"Ce": "1 C at 2.59 Å, 5 Si (4 at 3.21 and 1 at 3.27 Å) and 4 Sc at 3.41 Å", "Sc": "2 C at 2.23 Å (180° apart), 4 Si at 2.97 Å, 4 Sc at 3.15 Å and 4 Ce at 3.41 Å", "Si": "4 Sc at 2.97 Å and 5 Ce (4 at 3.21 and 1 at 3.27 Å)", "C": "4 Sc at 2.23 Å and 2 Ce at 2.59 Å [CSc₄Ce₂ octahedron]"}, "shortest_distances_of_other_pairs_Å": {"Si–Si": 3.94}, "lowest_mixture_of_other_formulas": [{"formula": "Ce5Si4", "space_group": "P4_12_12", "share_of_atoms": 0.514, "formation_energy_eV_per_atom": -0.711, "structure_is_from": "the Materials Project"}, {"formula": "Sc3SiC", "space_group": "Pm-3m", "share_of_atoms": 0.286, "formation_energy_eV_per_atom": -0.78, "structure_is_by_analogy": true}, {"formula": "Sc4C3", "space_group": "I-43d", "share_of_atoms": 0.2, "formation_energy_eV_per_atom": -0.641, "structure_is_from": "the Materials Project"}], "energy_above_that_mixture_meV_per_atom": -93}, "structure": {"cell": {"a": 4.45, "c": 15.66}, "sites": [["Ce", "4e", 0, 0, 0.1654], ["Sc", "4c", 0, 0.5, 0], ["Si", "4e", 0, 0, 0.3741], ["C", "2a", 0, 0, 0]], "relaxed_in": "r²SCAN", "before_relaxation": {"source": "a guess, made by putting other elements into another crystal's structure, and relaxing or resizing it with learned potentials", "space_group": "I4/mmm", "cell": {"a": 4.459, "c": 15.585}, "sites": [["Ce", "4e", 0, 0, 0.1658], ["Sc", "4c", 0, 0.5, 0], ["Si", "4e", 0, 0, 0.3741], ["C", "2a", 0, 0, 0]]}}, "notes_on_the_results": {"notes": ["The formation energy is relative to fcc Ce, hcp Sc (ferromagnetic in r²SCAN, unlike the real metal; the moments lower that metal by about 40 meV per Sc atom), diamond Si and graphite.", "The relaxed crystal is itself among the listed phases, one built by analogy with a form of Y₂Sc₂Si₂C.", "The magnetic order is undecided, since the lowest states are too close to rank with confidence."]}, "run_times": {"relaxation_and_ground_state": ["The learned potential PET-MAD, first guess at the structure, which DFT may not use (7 atoms): 11 s on 4 vCPUs (AMD EPYC).", "r²SCAN single point, 7 runs: from 7 s (7 atoms, 75 k-points, spin-polarised) to 42 s (14 atoms, 128 k-points, spin-polarised, light settings) on 4 vCPUs (Intel Xeon), summing to 2.2 min.", "r²SCAN single point (14 atoms, 288 k-points, spin-polarised): 28 s on 16 vCPUs (Intel Xeon).", "r²SCAN relaxation (7 atoms, 243 k-points, spin-polarised, 6 steps): 10 s on 16 vCPUs (Intel Xeon).", "r²SCAN single point, 2 runs (spin-polarised, light settings): 35 s (14 atoms, 128 k-points) and 77 s (7 atoms, 243 k-points) on 4 vCPUs (Intel Xeon).", "r²SCAN single point, 4 runs (14 atoms, spin-polarised, light settings): from 30 s (144 k-points) to 45 s (128 k-points) on 16 vCPUs (Intel Xeon), summing to 2.5 min.", "r²SCAN single point with band energies (7 atoms, 576 k-points, bands at 172 k-points, spin-polarised): 19 s on 16 vCPUs (Intel Xeon).", "Together these used 72 vCPU-minutes."]}}